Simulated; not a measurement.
{"formula": "La6RhO12", "space_group": "R-3", "property": "refractive index and optical absorption", "method": {"name": "r²SCAN by independent particles, moved to HSE06's gap, without excitons, local fields, phonons or spin–orbit coupling", "program": "dft", "known_error": "We have no test on magnets, and in our tests on 54 other crystals with direct gaps over 1.2 eV, it missed the refractive index measured below the gap by 3% on average."}, "notes": ["The onsets share the error of HSE06's gap. In our one test on a magnet of a 4d or 5d metal HSE06's gap was about 2 eV wider than the measured one, and in 44 magnetic insulators of 3d metals it missed by 0.7 eV on average.", "Coordinates of k are in the reciprocal axes of the conventional cell.", "The remaining notes are on the crystal's structure and ground state.", "r²SCAN can choose the wrong magnetic order, or give one to a crystal that really has none."], "caution": "Some of these results are doubtful; see the notes after them.", "values": {"refractive_index_at_long_wavelengths": 2.47, "electronic_permittivity": 6.08, "refractive_index_at_589_nm": 2.88, "refractive_index_at_589_nm_by_polarisation": {"across c": 3.09, "along c": 2.43}, "birefringence_at_long_wavelengths": 0.078, "birefringence_at_589_nm": 0.656, "abbe_number": null, "onset_of_direct_absorption_at_1_per_μm_eV": 1.54, "onset_above_band_gap_eV": 0.06, "onset_of_direct_absorption_at_10_per_μm_eV": 1.7, "direct_absorption_at_589_nm_per_μm": 25, "efficiency_of_an_ideal_solar_cell_0.5_μm_thick_by_direct_absorption_percent": 30.3}, "structure": {"cell": {"a": 10.286, "c": 9.934}, "sites": [["La", "18f", 0.0486, 0.2566, 0.6489], ["Rh", "3a", 0, 0, 0], ["O", "18f", 0.0381, 0.2281, 0.4052], ["O", "18f", 0.0428, 0.178, 0.894]], "relaxed_in": "r²SCAN", "starting_structure": "a calculated one from the Alexandria database"}, "ground_state": {"method": "r²SCAN", "program": "dft", "energy_above_hull_meV_per_atom": 45, "magnetic_order": "ferromagnetic", "kind_of_order_is_decided_in_this_method": false}, "notes_on_the_results": {"notes": ["Every transition is moved up by 0.74 eV, which makes the least direct gap 1.48 eV, as in HSE06. That is also its band gap.", "The transition across r²SCAN's least direct gap, at the zone-boundary point k = (0.5, 0.5, 0), is forbidden or nearly so: its Kane energy 2|p|²/m is under 0.01 eV. No transition at that point up to 3.0 eV higher has a mean Kane energy of 1 eV.", "The polarisations' onsets lie close together: their spread, from where one reaches 1 per μm to where all do, is 0.03 eV.", "Up to 8 eV, the mean ε₂, smoothed, has peaks of 7.4 at 2.2 eV, 3.1 at 5.0 eV and 6.4 at 6.9 eV.", "Light of 589 nm lies above the direct gap, so the index there is the real part of a complex one, which we haven't tested and which can change fast with the wavelength. The mean index doesn't rise from 656 nm to 486, where it is 2.88 and 1.48, so it has no Abbe number.", "Sunlight (AM1.5G) offers 29.5 mA/cm² above the band gap of 1.48 eV, of which a film 500 nm thick on a mirror, with no reflection at its front, absorbs 27.8. With only the radiative loss of a perfect absorber with that gap, a film's efficiency would be 30.3%. That is as uncertain as the absorption near the edge.", "The shift exceeds the gap that it corrects, so the strength of the absorption near the edge is uncertain. Where that absorption is strong, the index is uncertain too, even at long wavelengths. In a magnet one shift for all transitions is crude, and those within an ion's own shell, which colour many such crystals, are missing. r²SCAN misplaces the f levels of La, so the transitions from or to them are unreliable.", "The remaining notes are on the crystal's structure and ground state.", "The magnetic order is undecided, since the lowest states are too close to rank with confidence.", "The gap depends on the order: in r²SCAN and on the same k-points, another state, with opposed spins and no net moment, has a gap that is 0.06 eV wider.", "Without a U, the gap in r²SCAN of a compound with moments on an open d shell can be several times too narrow.", "The ground state leaves out spin–orbit coupling, which is strong on Rh, and can change or remove the moments, and with them the order and any gap."]}, "run_times": {"this_property": ["HSE06 single point with band energies (19 atoms, 3×3×3 k-mesh, bands at 3 k-points, spin-polarised): 66 s on 16 vCPUs (AMD EPYC).", "r²SCAN single point with independent-particle optics, 2 runs (19 atoms, 160 k-points, spin-polarised): 36 s (1 k-point for the optics, 103 empty bands) and 9.2 min (140 empty bands) on 16 vCPUs (AMD EPYC).", "Together these used 2.9 vCPU-hours."]}}